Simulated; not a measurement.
{"material": "amorphous Si₈₂Sr₁₂Mg₆ oxide", "family": "silicate, aluminate and oxynitride glasses", "design": {"Al": 0, "Mg": 6, "Sr": 12, "La": 0, "Y": 0, "Sc": 0, "Ta": 0, "Ti": 0, "nitrogen": 0}, "nominal_atomic_percent": {"Si": 29.08, "Sr": 4.25, "Mg": 2.13, "O": 64.54}, "method": "A learned potential (a NEP fitted to r²SCAN) cooled 16 melts of about 400 atoms from 4044 K at 7 K/ps in LAMMPS. Anions were kept from pairing in the melts, and any percentage of N in the name is of the anions. The densities and neighbours are the potential's, at 300 K, over the 16 that stayed amorphous. The mean coordination counts the anions around a cation, which lie within 2.7 Å of Mg, 2.1 Å of Si and 3.3 Å of Sr. The neighbours are counted in the same way. The rest are means over small cells, which the potential quenched faster. r²SCAN in the DFT code relaxed the atoms without spin, in a cell whose volume the potential had set, and HSE06 was run on the result. A gap lies between a cell's highest filled and lowest empty levels at Γ, so tail and defect states count. The formation energy is from the elements' crystals and O₂ and N₂ molecules, with no correction. The quench is many orders of magnitude faster than any real melt's, and the glass has no hydrogen or pores, so a deposited film may be denser or lighter. This composition may crystallise or unmix when it is really melted.", "check_against_measurements": {"summary": "This method's density was compared with 56 measurements on bulk silicate, aluminate and oxynitride glasses, of which 23 were new after the potential's last refit. It was 4% low on average and 11% low at worst, in the only glass with Ta, and a change between two glasses was off by 3.7% (root mean square). Only one glass had Ti, and every one with nitrogen also had Mg, Sr, Sc, Y or La. The number density is the same quantity over the known mean mass, so it has the same errors. No deposited film was compared, and nor was any gap, formation energy or coordination number.", "properties": {"density": {"bar": "met", "least_change_taken_as_resolved": "8%"}, "number density": {"bar": "met", "least_change_taken_as_resolved": "8%"}}}, "density_g_per_cm3": {"mean": 2.511, "standard_error": 0.01}, "atoms_per_nm3": {"mean": 66.507, "standard_error": 0.272}, "mean_coordination": {"mean": 4.34, "standard_error": 0.01}, "formation_energy_ev_per_atom": {"mean": -2.971, "standard_error": 0.006}, "r2scan_gap_ev": {"mean": 4.527, "standard_error": 0.057}, "hse06_gap_ev": {"mean": 5.589, "standard_error": 0.053}, "each_glass_density_g_per_cm3": [2.559, 2.473, 2.525, 2.456, 2.424, 2.55, 2.582, 2.532, 2.537, 2.468, 2.497, 2.517, 2.51, 2.544, 2.498, 2.504], "neighbours": {"Mg": {"O": {"number": 4.309, "distance_angstrom": 2.032}}, "Si": {"O": {"number": 4.003, "distance_angstrom": 1.628}}, "Sr": {"O": {"number": 6.662, "distance_angstrom": 2.692}}}, "small_cells": {"asked": 6, "relaxed": 6, "with_hse06": 6, "whose_relaxation_ended_early": 0, "with_crystalline_order": 0}, "run_times": ["a learned potential's quench at 7 K/ps in LAMMPS, 4 melts to a run, 4 runs (400 to 401 atoms): 2,889 to 4,372 s each on 4 vCPUs (AMD EPYC, Intel Xeon).", "a learned potential's quench of 6 small cells in LAMMPS (79 atoms): 186 s on 4 vCPUs (Intel Xeon).", "r²SCAN relaxation, 6 runs (79 atoms): 33 to 60 s each on 16 vCPUs (AMD EPYC).", "r²SCAN single point, 6 runs (79 atoms): 9 to 12 s each on 16 vCPUs (AMD EPYC, Intel Xeon).", "HSE06 single point, 6 runs (79 atoms): 16 to 25 s each on 16 vCPUs (AMD EPYC)."]}